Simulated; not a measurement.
{"what": "Modifying a surface, as before an etch: added HF, on a rearranged form of amorphous Si₃N₄ with F and NH", "coverage": "2 HF molecules in the cell, which is 1.7 per nm²", "series": "The coverage changes, through 1, 2, 4, 6 and 8 in the cell.", "method": "Plane-wave PAW DFT in our DFT code, with a smooth cutoff centred on 570 eV, a Γ-centred 2×2 mesh, a dipole correction, and Gaussian smearing of 0.02 eV, extrapolated to zero. Slabs and gases were relaxed in r²SCAN+rVV10. RPBE, rev-vdW-DF2 and HSE06 are single points on the r²SCAN+rVV10 structures and lattice, and of those only rev-vdW-DF2 has dispersion. The cell keeps the untreated lattice, so a modified layer can be strained. Energies have no zero-point, thermal or spin–orbit terms, and none is a barrier. Each slab's energy had a search for lower electronic states, spin-polarised ones included (a lighter one in HSE06). Each gas is the lowest of a few shapes, in each functional's own lowest spin, which needn't be the measured ground state.", "starting_surface": "F₅H₁₈N₄₁Si₃₁, over 116.4 Å². The slab was cut from a glass that learned NEP potentials quenched from the melt, and that r²SCAN+rVV10 relaxed to zero stress. Its lower part is held, and the cut bonds there are capped with H. The learned PET-MAD-S 1.6 annealed both the glass and the slab's top, and r²SCAN+rVV10 then chose among several forms. This is one patch of 1.2 nm² of one glass, whose sites differ from each other and from other patches'. Its top has tetrahedra that share an edge, which may be unusually reactive. All that, and any count in its name, describes the surface as it was first made. A further search with nothing added, on learned potentials and then in DFT, found a rearranged form, which is the start here. Its energy against the first, in eV a cell, is -1.71 in r²SCAN+rVV10, -2.03 in RPBE and -1.61 in rev-vdW-DF2. Back bonds broken: 8 Si–N. New ones: 8 Si–N. Pairs of tetrahedra that share an edge, which may be unusually reactive: 7, against 5 at first. Some H has gone into the slab, down to 1.8 Å under the first form's top cation. Atoms other than H, N, O, S and halogens that lie over 1.2 Å from the first places that they best match: 5 Si (up to 2.2 Å; 1 lifted, by up to 1.9). A real surface needn't have this form.", "search": "Basin hopping with short anneals, on the learned potentials PET-MAD-XS and PET-MAD-S (1.6), which have no spin, tried 3,756 structures, with the added atoms on the surface, in its bonds and beneath it. From the lowest, 200 more were tried on another learned potential. The lowest from a search that began on the surface as it was first made was a start and a candidate too. The lowest structures at a neighbouring coverage (after a further search) were also tried here, first on a learned potential. The structure shown was missed by this coverage's own search, and found by a further search from a neighbouring coverage's lowest. The surface's own atoms could move, but none was added or lost. A structure didn't count if a molecule had come off (but for a hydride that hydrogen bonds hold), if two like added atoms had bonded, if one lay among the held atoms, or if it stood over 6 Å above the starting top. DFT calculated 19 of them and relaxed 9, with PET-MAD-S choosing the optimiser's steps. The lowest in this cell needn't be the real surface's form, nor one that it can reach.", "known_errors": "This surface's values haven't been checked against measurements. On elemental metals, r²SCAN+rVV10 overbound 14 measured adatoms by a mean 12% of their bonds (0.41 eV), and RPBE erred by 5%. Against nine measured enthalpies of reactions among main-group gases, the bare electronic energies were off by a mean 2% (0.16 eV) in r²SCAN+rVV10, 8% in RPBE, 5% in rev-vdW-DF2 and 2% in HSE06. Against four of tungsten's fluorides, which also lack spin–orbit coupling, r²SCAN+rVV10 overbound by a mean 7% (0.9 eV). Removal energies haven't been checked against measurements, and aren't etch rates. They can jump by several eV between coverages, with how well the hole heals. Of about 1,600 whose remaining atoms another calculation also reached, a fifth were over 10% lower with the rest in its lowest known form. RPBE's removal energies can be far below the others'. In one test each on Si, TiN and HfO₂, relaxing the slabs in RPBE at its own volume raised them by 1, 5 and 19% (up to 0.65 eV), which closed under a fifth of that difference. A second search, twice as hard and from another seed, ended over 0.05 eV a cell above or below the first in 3 of 78 plain overlayers, and in 33 of 76 rebuilt layers. Those 33 differed by a median 3% of the mean reaction energy (0.04 eV), and four by over 10%. On the same structures and one k-point, VASP differed from our DFT code by a mean 0.7% in both 173 reaction energies (0.01 eV) and 100 removal energies (0.03 eV). Lower structures can still have been missed. A rebuilt layer's shift of levels depends on the structure that its search ended in, which all the methods share. In 76 such layers a second search moved it by a mean 22% (0.24 eV) in r²SCAN+rVV10, and by up to 2 eV, with a change of sign. It moved 78 plain overlayers' shifts by a mean 4%, and seven of those by 0.05 to 0.5 eV.", "lowest_structure_in_r²SCAN+rVV10": "Back bonds broken in the cell: 3 (1 of them to the starting surface's bridging OH, NHₓ or F). Added atoms that lie beneath a neighbour, other than H on N, O or a halogen: 0. Atoms other than H, N, O, S and halogens that lie over 1.2 Å from the starting places that they best match: 2 Si (up to 2.2 Å). Still whole: 0 of the 2 HF. New bonds among the surface's own atoms: 1 Si–N.", "reaction_energies_eV (negative is downhill)": [{"reaction": "HF(g) → HF(surface, split or whole)", "mean_from_the_starting_surface": {"r²SCAN+rVV10": -2.79, "RPBE": -2.18, "rev-vdW-DF2": -2.52, "HSE06": -2.54}, "methods_on_its_sign": "they agree", "mean_from_1_to_2_in_the_cell": {"r²SCAN+rVV10": -2.29, "RPBE": -1.73, "rev-vdW-DF2": -2.06, "HSE06": -2.03}}], "taking_off_an_atom": {"about": "The energy to take one atom of the surface into the gas, alone or with ligands from within 5 Å. PET-MAD-S ranked up to 12 unlike atoms that have enough within that reach, mostly with only their own and the nearest others, and DFT relaxed what the easiest of those left behind. That had no further search, so each value is an upper bound on its reaction's energy in this cell. A lone atom was taken from a modified site. Bonds and moves are net changes, since a like atom can drop into the hole. Only these products were tried.", "from_this_surface": [{"leaves_as": "SiF₄(g)", "its_unpaired_electrons_in_r²SCAN+rVV10": 0, "energy_eV": {"r²SCAN+rVV10": 5.97, "RPBE": 4.47, "rev-vdW-DF2": 5.48, "HSE06": 5.42}, "methods_on_the_sign": "they agree", "bonds_cut": {"Si–N": 3, "Si–F": 3}, "net_bonds_gained_by_the_rest": {"Si–N": 1}, "its_ligands": "It had 1 of its 4 ligands, and took 3 from other atoms.", "atoms_tried": 6, "largest_move_of_the_rest_Å": 2.83}, {"leaves_as": "NH₃(g)", "its_unpaired_electrons_in_r²SCAN+rVV10": 0, "energy_eV": {"r²SCAN+rVV10": 3.27, "RPBE": 2.29, "rev-vdW-DF2": 2.83, "HSE06": 3.09}, "methods_on_the_sign": "they agree", "bonds_cut": {"Si–N": 1, "N–H": 1}, "net_bonds_gained_by_the_rest": {"Si–N": 1}, "its_ligands": "It had 2 of its 3 ligands, and took 1 from other atoms.", "atoms_tried": 8, "largest_move_of_the_rest_Å": 2.48, "with_the_rest_in_its_lowest_known_form": {"about": "Another calculation reached a lower structure of the remaining atoms, by taking NH₃ off the surface with added HF (2 in the cell), in another structure of that surface. Getting there from this one may take several hops, which weren't calculated.", "energy_eV": {"r²SCAN+rVV10": 2.3, "RPBE": 1.42, "rev-vdW-DF2": 1.99, "HSE06": 2.03}}}]}, "the_modified_layer": {"about": "All in r²SCAN+rVV10, as means over each group. For the surface's own atoms, two numbers are the values before and after the modification. Bonds are judged by distance. A back bond joins two of the starting surface's atoms, other than H and terminal groups, and counts as broken once it's 25% longer or another atom has gone into it. ICOHP (more negative for a stronger covalent bond, and not a bond energy) and the bond order ICOBI come from our DFT code's own, still provisional projection, and compare only between bonds of the same elements. Bader's charges are left out where their basins are in doubt. Löwdin's depend on the projection, and show only trends.", "added_atoms": [{"atoms": "2 F, bonded to 1 Si", "height_over_those_Å": 1.14, "Bader_charge_e": -0.88, "Löwdin_charge_e": -0.48, "F–Si": {"length_Å": 1.589, "ICOHP_eV": -8.76, "ICOBI": 0.65}}, {"atoms": "2 H, bonded to 1 N", "height_over_those_Å": 0.93, "Bader_charge_e": 0.43, "Löwdin_charge_e": 0.35, "H–N": {"length_Å": 1.015, "ICOHP_eV": -8.75, "ICOBI": 0.84}}], "lowest_and_highest_added_atom_over_the_starting_top_Å": [-1.33, 0.57], "mean_distance_to_the_nearest_like_added_atom_Å": {"H": 6.42, "F": 6.3}, "the_surface's_atoms": [{"atoms": "2 N, bonded to 1 H of the added atoms", "rise_Å": 0.21, "Bader_charge_e": [-2.15, -1.81], "change_of_Löwdin_charge_e": 0.04, "back_bonds_an_atom": {"before": 2.5, "kept": 1.5, "broken": 1.0}, "kept_back_bonds": {"to": "Si", "length_Å": [1.787, 1.729], "ICOHP_eV": [-7.92, -8.5], "ICOBI": [0.83, 0.834]}}, {"atoms": "2 Si, bonded to 1 F of the added atoms", "rise_Å": 0.19, "Bader_charge_e": [3.21, 3.28], "change_of_Löwdin_charge_e": 0.16, "back_bonds_an_atom": {"before": 3.5, "kept": 2.0, "broken": 1.5, "new": {"N": 0.5}}, "kept_back_bonds": {"to": "N", "length_Å": [1.73, 1.715], "ICOHP_eV": [-8.32, -8.43], "ICOBI": [0.819, 0.815]}}], "broken_back_bonds_in_the_cell": 3}, "levels_eV": {"about": "The edges are the highest filled and lowest empty levels on the mesh, from the vacuum over the top face. The whole slab's are often states of its untreated back, so the upper half's take only levels with a third or more of their weight above about the starting slab's middle, and can jump by 1 eV or more as a level crosses that share. They are a thin slab's, which may be surface states, and aren't the bulk's ionisation energy or electron affinity.", "edges": {"r²SCAN+rVV10": {"before": {"whole_slab": [-6.5, -2.21], "upper_half": [-6.5, -2.21]}, "after": {"whole_slab": [-6.59, -2.06], "upper_half": [-6.59, -1.61]}}, "HSE06": {"before": {"whole_slab": [-7.16, -2.02], "upper_half": [-7.16, -2.02]}, "after": {"whole_slab": [-7.26, -2.05], "upper_half": [-7.26, -1.44]}}}, "rise_of_the_vacuum_level_over_the_held_atoms'_potential": {"r²SCAN+rVV10": 0.07, "RPBE": 0.07, "rev-vdW-DF2": 0.06, "HSE06": 0.08}}, "other_structures": {"others_that_r²SCAN+rVV10_relaxed_to_within_0.01_to_0.2_eV_a_cell": 4}, "structure": {"about": "Relaxed in r²SCAN+rVV10, in Cartesian Å, and without its 51 deepest atoms.", "cell": [[10.728, 0.0, 0.0], [0.593, 10.854, 0.0], [0.0, 0.0, 28.0]], "added": ["H 0.54 1.85 11.68", "F 9.89 10.57 10.68", "F 2.07 4.92 10.04", "H 5.72 8.64 9.78"], "others": ["F 3.12 2.04 11.15", "F 7.65 9.53 10.97", "F 4.99 0.15 10.73", "N 0.57 1.85 10.67", "H 10.54 1.30 10.31", "Si 2.10 1.62 10.00", "F 7.03 7.17 9.87", "Si 8.63 10.06 9.87", "F 8.47 3.06 9.68", "N 3.18 10.84 9.54", "Si 4.88 10.70 9.35", "H 8.78 5.36 9.29", "N 7.48 0.53 8.97", "H 10.29 4.08 8.93", "N 5.43 9.10 8.92", "N 9.03 8.73 8.87", "N 2.38 2.67 8.65", "Si 7.98 7.40 8.60", "Si 1.80 4.34 8.58", "Si 8.36 1.95 8.54", "N 8.77 5.93 8.45", "H 5.26 3.86 8.34", "Si 2.45 9.87 8.31", "N 0.78 10.08 8.20", "N 10.88 4.45 8.19", "N 4.75 1.03 8.18", "N 3.01 8.19 8.13", "N 9.88 1.70 7.88", "Si 10.35 8.91 7.75", "Si 4.71 8.02 7.73", "H 10.39 2.56 7.65", "Si 6.37 0.86 7.64", "N 11.09 7.35 7.59", "Si 3.71 2.30 7.59", "N 4.65 3.71 7.55", "Si 10.17 5.86 7.47", "N 2.43 5.47 7.41", "N 7.26 2.31 7.31", "N 5.07 6.35 7.27", "Si 2.01 7.17 7.14", "N 7.23 7.61 7.10", "Si 10.35 0.36 6.93", "Si 4.01 5.11 6.85", "N 3.00 10.46 6.81"]}, "run_times": ["r²SCAN+rVV10 relaxation of the starting surface in our DFT code, with other functionals' single points, 2 runs (95 atoms): 341 to 442 s each on 16 vCPUs (AMD EPYC, Intel Xeon 6975P-C).", "r²SCAN+rVV10 relaxations of a gas in our DFT code, with other functionals' single points, 3 runs (2 to 5 atoms): 56 to 1,851 s each on 8 vCPUs (AMD EPYC).", "relaxations with the treatment undone, on the learned potential PET-MAD-S (1.6): 58 s on 16 vCPUs (AMD EPYC 9755).", "HSE06 single points in our DFT code, from r²SCAN+rVV10's states, 2 runs (95 to 99 atoms): 28 to 81 s each on one H100.", "basin hopping on the learned potentials PET-MAD-XS and PET-MAD-S (1.6), 6 runs (99 atoms): 824 to 2,288 s each on 16 vCPUs (AMD EPYC, Intel Xeon).", "random changes to structures, with no calculation: 7 s on 4 vCPUs (Intel Xeon).", "relaxations with a learned potential, and not DFT, 5 runs (99 atoms): 1 to 34 s each on one shared H100.", "r²SCAN+rVV10 relaxations of a coverage's candidates in our DFT code, with other functionals' single points, 2 runs (99 atoms): 924 to 1,192 s each on 16 vCPUs (AMD EPYC 9755, Intel Xeon).", "r²SCAN+rVV10 relaxations of the surfaces that products leave behind, in our DFT code, with other functionals' single points (95 atoms): 931 s on 16 vCPUs (AMD EPYC 9755)."]}